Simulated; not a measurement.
{"formula": "CaY4Pt5", "space_group": "P4/mmm", "property": "plasma frequency and Fermi velocity", "method": {"name": "r²SCAN", "program": "The DFT code and BoltzTraP2 26.3.1", "known_error": "In our tests on 28 metals, its plasma frequencies missed the measured ones by 13% in the median and were mostly too high, most of all in the magnets Fe and FeSn, at 1.7 and 2.6 times the measured."}, "notes": ["BoltzTraP2 interpolated the bands from 630 irreducible k-points. The sums over the Fermi surface are at 300 K, without spin–orbit coupling. The plasma frequency is Drude's, unscreened. All electrons are taken to have one mean free path λ, which isn't calculated. Correlations that make electrons heavier are left out."], "structure": {"cell": {"a": 3.479, "c": 17.479}, "sites": [["Ca", "1a", 0, 0, 0], ["Y", "2g", 0, 0, 0.2001], ["Y", "2g", 0, 0, 0.4005], ["Pt", "1d", 0.5, 0.5, 0.5], ["Pt", "2h", 0.5, 0.5, 0.1093], ["Pt", "2h", 0.5, 0.5, 0.3021]], "relaxed_in": "r²SCAN", "starting_structure": "a calculated one from the Alexandria database"}, "values": {"plasma_frequency_eV": 6.14, "rms_fermi_velocity_1e5_m_per_s": 8.06, "resistivity_times_mean_free_path_1e-16_ohm_m2": 10.9, "lowest_plasma_frequency_eV": 5.98, "highest_plasma_frequency_eV": 6.22, "resistivity_times_mean_free_path_along_best_axis_1e-16_ohm_m2": 10.3, "resistivity_times_mean_free_path_along_worst_axis_1e-16_ohm_m2": 12.5}, "ground_state": {"method": "r²SCAN", "program": "dft", "energy_above_hull_meV_per_atom": 52, "magnetic_order": "none"}, "notes_on_the_results": {"notes": ["The plasma frequency is 6.22 eV in the ab plane and 5.98 along c, with a root mean square of 6.14. On their own k-mesh, these sums have 0.47 states per eV and atom at the Fermi level.", "The resistivity times λ is 10.3 × 10⁻¹⁶ Ω m² in the ab plane and 12.5 along c, with a harmonic mean of 10.9."]}, "run_times": {"this_property": ["r²SCAN single point with band energies (10 atoms, 256 k-points, bands at 56 k-points): 27 s on 4 vCPUs (Intel Xeon).", "r²SCAN single point with band energies, 6 runs (10 atoms, 256 k-points): from 8 s (bands at 120 k-points) to 26 s (bands at 266 k-points) on 16 vCPUs, summing to 1.8 min.", "BoltzTraP2, band interpolation and Boltzmann transport, 4 runs (10 atoms, 8 bands): from 10 s (266 irreducible k-points) to 16 s (630 irreducible k-points) on 4 vCPUs (AMD EPYC), summing to 48 s.", "Together these used 34 vCPU-minutes."]}}